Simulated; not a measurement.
{"formula": "AgCdAlTe3", "space_group": "Cm", "property": "doping limits", "method": {"name": "r²SCAN+rVV10 supercells of the charged native defects, at one k-point, corrected for their size, and set against HSE06's band edges", "program": "VASP 6.6.1, with our DFT code for the band edges and the permittivity, and pydefect 0.10.1 for the correction", "known_error": "Where two crystals' limits differed by 0.75 eV or more, the one with the lower value had reached the higher measured carrier density in 26 of 26 p-type pairs, mostly against three oxides, and 36 of 47 n-type ones, and in wide gaps the limits can be too hopeful by 0.7 eV or more."}, "notes": ["The limits are from vacancies of Ag, Cd, Al and Te; interstitial Ag, Cd, Al and Te; the antisites Te on Ag, Te on Cd, Te on Al, Ag on Te, Cd on Te, Cd on Ag, Al on Te, Al on Ag, Al on Cd, Ag on Cd, Ag on Al and Cd on Al. Net charges are in brackets, with any spin. With its electrons paired, each is taken at its usual charges, or, if it has none, at growing charges of both signs, up to one that is too great for it, and beyond 4 only as far as its ions' full charges lead. Unpaired electrons are tried where one of those states has a level for them. A listed state needn't be the defect's stable one anywhere in the gap, and at a high charge may include carriers that the host traps beside it. The supercell has 48 atoms, and its images lie 10.9 Å apart. There, at one mean-value k-point, away from Γ, VASP relaxed 134 defect structures with PBEsol, and then, with r²SCAN+rVV10, each defect's best at each charge that it held. A relaxation stops, often at its first step in the second functional, once it is predicted to gain under 4 meV more in the first or 8 meV in the second, and that gain is counted. One that runs out of steps may have up to 50 meV left. The size correction (after Kumagai and Oba) uses a static permittivity of 9.8 to 10.3 by axis.", "A limit is the Fermi level at which the first of these native defects costs nothing, and says nothing of whether a dopant dissolves or is shallow.", "The remaining notes are on the crystal's structure and ground state.", "r²SCAN+rVV10 puts Cu's and Ag's filled d levels too high, so such a compound's gap is typically 0.6 to 1.1 eV too narrow, and can close."], "caution": "Some of these results are doubtful; see the notes after them.", "values": {"host_band_gap_eV": 1.32, "p_type_limit_above_valence_band_eV": 0.02, "n_type_limit_below_conduction_band_eV": 0.6, "growth_for_these_limits": "the best for each doping"}, "structure": {"cell": {"a": 14.828, "b": 4.427, "c": 6.434, "beta": 115.74}, "sites": [["Ag", "2a", 0, 0, 0], ["Cd", "2a", 0.3283, 0, 0.3257], ["Al", "2a", 0.6595, 0, 0.6421], ["Te", "2a", 0.1602, 0, 0.8833], ["Te", "2a", 0.5014, 0, 0.2558], ["Te", "2a", 0.8242, 0, 0.5899]], "relaxed_in": "r²SCAN+rVV10", "starting_structure": "a calculated one, made by putting other elements into a structure from the Materials Project or the Crystallography Open Database and relaxing it with the learned potential PET-OMat"}, "ground_state": {"method": "r²SCAN+rVV10", "program": "our DFT code", "energy_above_hull_meV_per_atom": 20, "magnetic_order": "none"}, "notes_on_the_results": {"notes": ["Aligned by the mean electrostatic potential, HSE06's valence-band top lies 0.30 eV below r²SCAN+rVV10's, and its conduction-band bottom 0.12 eV above r²SCAN+rVV10's, whose gap is 0.90 eV with the supercell's settings. These values leave out spin–orbit coupling, which narrows the ground state's gap by 0.07 eV. The chemical potentials are bounded by the crystal's competing phases, calculated in our DFT code with r²SCAN+rVV10 at 0 K. Any lower form of its own formula is ignored. These energies put the crystal 20 meV per atom above its competing phases of other formulas, which is within the functional's error, so it is taken as level with them, which narrows the chemical potentials' range or fixes them.", "p-type limit: 0.02 eV, counted from the valence-band top into the gap. With the Fermi level there, Cd on Ag (+) costs nothing. By HSE06's edges that is too near the edge to tell whether p-type doping is hindered. This is with chemical potentials, counted from the elements at 0 K, of −0.12 eV for Ag, −1.03 eV for Cd, −1.47 eV for Al and 0.00 eV for Te, in equilibrium with elemental Te, solid CdTe from the Materials Project, solid AgAlTe₂ from the Materials Project and solid Ag₂Te from the Materials Project.", "In that growth, with the Fermi level at the valence-band top, the formation energies, in the order in which the donors would pin it, are −0.02 eV for Cd on Ag (+), 0.17 eV for Al on Cd (+), 0.68 eV for Al on Ag (2+), 0.56 eV for interstitial Ag (+), 1.56 eV for interstitial Cd (2+), 1.76 eV for Te on Cd (2+), 2.77 eV for interstitial Al (3+), 2.93 eV for Te on Ag (3+), 1.13 eV for Te on Al (+), 1.21 eV for Te on Ag (+), 2.45 eV for the Te vacancy (2+), 3.70 eV for Ag on Te (3+), 2.95 eV for interstitial Al (2+, spin 1/2), 1.57 eV for Te on Cd (+, spin 1/2), 3.21 eV for Cd on Te (2+), 5.20 eV for Al on Te (3+), 3.84 eV for Ag on Te (2+, spin 1/2), 1.96 eV for Al on Ag (+, spin 1/2), 2.46 eV for interstitial Cd (+, spin 1/2), 2.69 eV for Ag on Te (+), 5.40 eV for Al on Te (2+, spin 1/2), 3.03 eV for the Te vacancy (+, spin 1/2), 3.56 eV for Cd on Te (+, spin 1/2) and 4.26 eV for Al on Te (+). Where a defect costs more at a greater charge, by these energies it never takes that charge with the Fermi level in the gap. Cd on Ag (+) has 4 Te at 2.80 to 2.87 Å, where Ag had 4 Te at 2.75 to 2.79 Å.", "n-type limit: 0.60 eV, counted from the conduction-band bottom into the gap. With the Fermi level there, Cd on Al (−) costs nothing. This is with chemical potentials, counted from the elements at 0 K, of 0.00 eV for Ag, −0.70 eV for Cd, −0.92 eV for Al and −0.34 eV for Te, in equilibrium with elemental Ag, solid CdTe from the Materials Project, solid AgAlTe₂ from the Materials Project and solid CdAl₂Te₄ from the Materials Project.", "In that growth, with the Fermi level at the conduction-band bottom, the formation energies, in the order in which the acceptors would pin it, are −0.60 eV for Cd on Al (−), −0.59 eV for Ag on Cd (−), −0.57 eV for the Ag vacancy (−), −0.67 eV for the Cd vacancy (2−), −0.58 eV for Ag on Al (2−), −0.23 eV for the Al vacancy (3−), 0.19 eV for the Al vacancy (2−, spin 1/2), 0.18 eV for Ag on Al (−, spin 1/2), 0.22 eV for the Cd vacancy (−, spin 1/2), 1.29 eV for the Te vacancy (2−), 2.39 eV for the Te vacancy (3−, spin 1/2), 3.62 eV for Ag on Te (4−, spin 1/2), 2.79 eV for Ag on Te (3−), 3.81 eV for Cd on Te (4−), 3.12 eV for Al on Te (3−), 2.31 eV for interstitial Te (2−), 3.60 eV for Cd on Te (3−, spin 1/2), 2.61 eV for Ag on Te (2−, spin 1/2), 1.40 eV for the Te vacancy (−, spin 1/2), 2.88 eV for Al on Te (2−, spin 1/2), 2.91 eV for Cd on Te (2−), 2.26 eV for Ag on Te (−), 2.41 eV for interstitial Te (−, spin 1/2), 2.76 eV for Al on Te (−) and 2.93 eV for Cd on Te (−, spin 1/2). Where a defect costs more at a greater charge, by these energies it never takes that charge with the Fermi level in the gap. Cd on Al (−) has 4 Te at 2.74 to 2.87 Å, where Al had 4 Te at 2.57 to 2.70 Å.", "Te on Ag (2+), Te on Cd (4+), Te on Cd (3+), Te on Al (3+), Te on Al (2+), Cd on Te (4+), Cd on Te (3+), Al on Te (5+) and Al on Te (4+) are left out, since each doesn't hold that charge here, and takes electrons from the valence band or from distant atoms. Whether a defect holds a charge was tested only in PBEsol or r²SCAN, so a state that is left out might be held with the Fermi level between r²SCAN's band edge and HSE06's. The p-type limit lies beyond r²SCAN's own band edge, so such a state could pin the Fermi level sooner. A hole or an electron in a wide orbital that is made of a band's own states is taken to move with that band's edge from r²SCAN to HSE06. The formation energies above include that change, which is 0.59 eV for Te on Ag (3+)."]}, "run_times": {"this_property": ["Our DFT code, r²SCAN single point, 2 runs (6 atoms): 5 s (48 k-points) and 29 s (192 k-points) on 4 vCPUs.", "Our DFT code, r²SCAN single point with band energies (6 atoms, 135 k-points, bands at 164 k-points): 17 s on 16 vCPUs (Intel Xeon).", "Our DFT code, r²SCAN single point with band energies (6 atoms, 135 k-points, bands at 21 k-points): 22 s on 4 vCPUs (Intel Xeon Platinum 8488C).", "Our DFT code, HSE06 single point with band energies (6 atoms, 72 k-points, bands at 2 k-points): 77 s on 16 vCPUs (AMD EPYC).", "Our DFT code, HSE06 single point (6 atoms, 72 k-points): 59 s on 16 vCPUs (AMD EPYC).", "Our DFT code, r²SCAN single point with band energies (6 atoms, 135 k-points, bands at 4 k-points): 14 s on 4 vCPUs (AMD EPYC).", "Our DFT code, r²SCAN DFPT Γ-point phonons, permittivity and Born charges with their ground state (6 atoms, 135 k-points, further k-points of its own for the field's response): 66 s on 16 vCPUs (AMD EPYC).", "pydefect, finite-size charge corrections, 183 runs: 1 to 4 s each on 4 vCPUs, summing to 7.3 min.", "Its runs, timed or not, include those on the perfect crystal, and any on an element, but not those behind its hull of competing phases."]}}